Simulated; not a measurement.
{"subject": "A step of wet etching: the Si–H bond of Si(OSiH₃)(SiH₃)₂–H, attacked in water by F⁻, with 3 further water molecules", "context": "The cluster is a free molecule that stands for one site of silicon's native oxide, with no lattice to hold it. The etchant is met in ammonium fluoride and buffered HF. Clusters and etchants are crossed systematically, so this needn't be a workable etch, and one step's rate isn't a film's etch rate.", "cluster_smiles": "[SiH3]O[Si:1]([SiH3])([SiH3])[H:2]", "etchant_smiles": "[F-:3]", "numbered_atoms": "1 is the centre, 2 leaves it, and 3 or an atom like it attacks. Protons on N, O, S and halogens are free to move, so the names are of the starting forms.", "total_charge": -1, "method": {"search": "A learned potential (OrbMol-v2), with a correction for the solvent that we fitted to DFT, searched at random for the complexes, intermediates and saddles, with protons passing directly or by way of the other molecules. It kept only paths on which the named etchant breaks the named bond, though a water may bind the centre too, and which leave the cluster's other bonds whole. So an attack by another of the molecules, on another bond or on a capping group may be faster. Most of that search ran on a quicker network that we taught to copy the potential, which then refined the lowest. All structures are closed shells, so no path by way of radicals, or of the solid's own electrons and holes, was searched.", "structures_and_vibrations": "B3LYP-D4 in PySCF, in a C-PCM continuum of water with SMD's radii (but at least 2 Å for metals), then converged the lowest candidates, followed each saddle downhill to both its ends by relaxations in short steps, and gave the vibrations, by differences of its forces. Its basis is def2-SVP on H to F, and def2-TZVP on heavier atoms without the main groups' f functions, with diffuse functions on N, chalcogens and halogens. Every structure, vibration and energy here is from DFT or beyond. ", "energies": "Final energies are single points by PySCF, in the def2-TZVPD basis with density fitting, in SMD's continuum of water at 25 °C, with SMD18's radii for Br and I and at least 2 Å for each metal. Elements past Kr have def2's scalar-relativistic core potentials, and there is no other relativity, no spin–orbit coupling and no counterpoise correction. The second continuum is C-PCM, with 1.2 times the van der Waals radii (1.32 Å for H, and at least 2.4 Å for metals) and no surface tensions. The values in a vacuum are on the same structures. There most ions with two or more negative charges don't bind their last electrons, which only the basis holds in. CCSD(T) is a composite estimate of its basis limit in a vacuum, with ωB97M-V's solvation energy added: Hartree–Fock in quadruple zeta, MP2's correlation extrapolated from triple and quadruple zeta (both by PySCF), and Psi4's DLPNO-CCSD(T) less its local MP2 in triple zeta, with its normal cut-offs, but for a tight one on pairs and looser ones on triples. The bases are jun-cc-pV(n+d)Z for H, B to F and Al to Cl, cc-pwCVnZ for the d block, and aug-cc-pwCVnZ less its highest diffuse shell for the heavier p block, with core potentials from Cu on. The d block's outer cores and the heavier p block's d shells are correlated, and other cores are frozen. On 14 small reactions of ours, the local approximation was 0.014 eV (0.6% of their mean size) from canonical CCSD(T) on average, and at most 0.04 eV (3%), and bound every complex a little too weakly.", "charges_and_bond_orders": "Charges, Wiberg's bond orders (both in intrinsic atomic orbitals) and frontier levels are ωB97M-V's in SMD. Atoms are numbered by their lines in that point's own structure, and angles are in degrees.", "free_energies": "A free energy adds to each method's energy the zero-point and thermal terms of a rigid rotor and harmonic oscillator, with Grimme's free-rotor entropy for soft modes, at 1 mol/L. Each state is the lowest arrangement that was found for it, with no symmetry number or entropy of conformers, so values are for one bond. Changes of conformer and of hydrogen bonds, the moves of protons away from an intermediate's centre or within the reactants' and products' complexes, and a metal's uptake of water are all taken to be fast.", "barriers_and_rates": "The barrier is the largest rise in free energy along the path, from the separate reactants, their complex, or any intermediate that is reached before that rise's top. B3LYP-D4, with estimated thermal terms, judges which minima off the path are so reached. But where such a minimum seemed deep enough to raise the barrier, and its way in lay within about 30 kJ/mol of that top, ωB97M-V at 25 °C settles it for all methods. Every method's barrier is along the path that is lowest by ωB97M-V, which needn't be its own lowest. Rates are Eyring's, with no tunnelling or recrossing. The continuum is that of pure water at 25 °C at every temperature, which is a rough stand-in for a hot or concentrated bath, and its own entropy is counted in the energy. Bringing molecules together costs a gas's entropy here, so a barrier from the separate reactants probably grows too fast with temperature, by roughly 15 kJ/mol in 100 K, and these rates give no reliable activation energy."}, "known_errors": "These calculations missed their check against measurements, in every method. On 31 measured rates of molecules in water, ωB97M-V's barriers are 13 kJ/mol (17%) off on average, which is over a hundredfold in rate. It orders 49 of 53 clearly different pairs of molecules' rates rightly, but its differences are about as far off as the measured ones are large. Against 19 etch rates of Si, Ge and their compounds, each taken as one site's barrier, it's 27 kJ/mol (30%) off, and orders only 16 of 21 clear pairs rightly, so it doesn't predict selectivities. Its 22 activation energies are 30 kJ/mol (51%) too low on average. No molecule tested an oxidation, fluoride's attack on Si, or any bond of Si or Ge but Si–O, and nothing tested HfO₂, ZrO₂, a low-k film or any III–V compound but AlN. For Si–Si and Si–H bonds, ωB97M-V's barriers are 4 kJ/mol (5%) off on average against five etch rates of silicon, in baths with no oxidant. In our own tests, three new searches in place of the one, with an earlier and less thorough way of following them up, moved 102 barriers by 4 kJ/mol (6%) on average, 13 of them by over 10, and by at most 26. Converging and vibrating the structures again in a triple-zeta basis on every atom moved 21 smaller cases' barriers by 1.2 kJ/mol (1.4%) on average, and by at most 4. The forces leave out the grid's response. Adding it, on a finer grid, moved 34 structures' free energies by 0.3 kJ/mol on average (0.4% of a typical barrier), and by at most 3.", "separate_reactants": {"about": "The zero of every level is the cluster alone at 1 mol/L, and the etchant together with its waters at 1 mol/L, each in the continuum.", "cluster": {"centre": "Si3", "centre's_charge": 0.69, "centre's_neighbours": [{"atoms": "Si3–H9", "group": "H, which leaves", "length_ang": 1.487, "bond_order": 0.92, "charge": -0.14}, {"atoms": "Si3–O2", "group": "O(Si)", "length_ang": 1.66, "bond_order": 0.72, "charge": -1.01, "hydrogen_bonds_accepted": 0, "angle_from_the_leaving_atom": 107}, {"atoms": "Si3–Si4", "group": "SiH₃", "length_ang": 2.354, "bond_order": 0.96, "charge": 0.35, "angle_from_the_leaving_atom": 109}, {"atoms": "Si3–Si5", "group": "SiH₃", "length_ang": 2.353, "bond_order": 0.96, "charge": 0.36, "angle_from_the_leaving_atom": 110}], "highest_filled_eV": -9.36, "lowest_empty_eV": 0.817}, "etchant_with_its_waters": {"molecules": "F⁻ + 3 H₂O", "highest_filled_eV": -11.043, "imaginary_modes_counted_as_real_per_cm": ["44i"]}}, "mechanism": "associative: the centre takes a new group, and the bond breaks afterwards", "lowest_path_found": [{"point": "the reactants' complex", "molecules": "Si₄H₁₀O + F⁻ + 3 H₂O", "free_energy_at_25_C_kJ_per_mol": {"ωB97M-V": 18.7, "PBE0-D3(BJ)": 27.1, "r²SCAN-D4": 20.8, "LC-ωPBE-D3(BJ)": 24.7, "CCSD(T)": 25.3, "ωB97M-V in C-PCM": 24.5}, "energy_without_thermal_terms_by_ωB97M-V_kJ_per_mol": -42.3, "centre": "Si3", "centre's_charge": 0.68, "centre's_neighbours": [{"atoms": "Si3–H6", "group": "H, which leaves", "length_ang": 1.48, "bond_order": 0.93, "charge": -0.14}, {"atoms": "Si3–O2", "group": "O(Si)", "length_ang": 1.694, "bond_order": 0.65, "charge": -1.02, "hydrogen_bonds_accepted": 0, "angle_from_the_leaving_atom": 102}, {"atoms": "Si3–Si4", "group": "SiH₃", "length_ang": 2.344, "bond_order": 0.96, "charge": 0.36, "angle_from_the_leaving_atom": 114}, {"atoms": "Si3–Si5", "group": "SiH₃", "length_ang": 2.346, "bond_order": 0.96, "charge": 0.36, "angle_from_the_leaving_atom": 114}]}, {"point": "held point 1", "what": "No lower saddle was found for this part, in which Si3–F7 forms. In its place this is the structure relaxed with Si3–F7 held apart, from which DFT falls to the bonded side when it's let go.", "force_left_on_that_bond_eV_per_ang": 0.13, "free_energy_at_25_C_kJ_per_mol": {"ωB97M-V": 47.0, "PBE0-D3(BJ)": 49.4, "r²SCAN-D4": 44.5, "LC-ωPBE-D3(BJ)": 50.9, "CCSD(T)": 53.0, "ωB97M-V in C-PCM": 48.1}, "energy_without_thermal_terms_by_ωB97M-V_kJ_per_mol": -22.4, "centre": "Si3", "centre's_charge": 0.68, "centre's_neighbours": [{"atoms": "Si3–H6", "group": "H, which leaves", "length_ang": 1.484, "bond_order": 0.93, "charge": -0.14}, {"atoms": "Si3–O2", "group": "O(Si)", "length_ang": 1.669, "bond_order": 0.7, "charge": -1.01, "hydrogen_bonds_accepted": 0, "angle_from_the_leaving_atom": 106}, {"atoms": "Si3–Si4", "group": "SiH₃", "length_ang": 2.358, "bond_order": 0.96, "charge": 0.35, "angle_from_the_leaving_atom": 111}, {"atoms": "Si3–Si5", "group": "SiH₃", "length_ang": 2.353, "bond_order": 0.96, "charge": 0.37, "angle_from_the_leaving_atom": 112}, {"atoms": "Si3–F7", "group": "F", "length_ang": 3.276, "bond_order": 0, "charge": -0.72, "hydrogen_bonds_accepted": 2, "angle_from_the_leaving_atom": 69}]}, {"point": "intermediate 1", "what": "an adduct", "molecules": "Si₄H₁₀OF⁻ + 3 H₂O", "free_energy_at_25_C_kJ_per_mol": {"ωB97M-V": 25.8, "PBE0-D3(BJ)": 33.4, "r²SCAN-D4": 26.8, "LC-ωPBE-D3(BJ)": 33.9, "CCSD(T)": 35.3, "ωB97M-V in C-PCM": 24.7}, "energy_without_thermal_terms_by_ωB97M-V_kJ_per_mol": -43.4, "centre": "Si3", "centre's_charge": 0.69, "centre's_neighbours": [{"atoms": "Si3–H6", "group": "H, which leaves", "length_ang": 1.481, "bond_order": 0.92, "charge": -0.14}, {"atoms": "Si3–O2", "group": "O(Si)", "length_ang": 1.708, "bond_order": 0.62, "charge": -1.03, "hydrogen_bonds_accepted": 0, "angle_from_the_leaving_atom": 100}, {"atoms": "Si3–Si4", "group": "SiH₃", "length_ang": 2.343, "bond_order": 0.96, "charge": 0.36, "angle_from_the_leaving_atom": 114}, {"atoms": "Si3–Si5", "group": "SiH₃", "length_ang": 2.34, "bond_order": 0.96, "charge": 0.37, "angle_from_the_leaving_atom": 115}, {"atoms": "Si3–F7", "group": "F", "length_ang": 2.36, "bond_order": 0.14, "charge": -0.67, "hydrogen_bonds_accepted": 2, "angle_from_the_leaving_atom": 79}]}, {"point": "saddle 1", "what": "Between the two ends of its descents, Si3–H6 breaks and H23 moves from O9 to H6.", "unstable_mode_per_cm": "259i", "that_mode_mostly_changes": ["O9–H23", "H6–H23"], "free_energy_at_25_C_kJ_per_mol": {"ωB97M-V": 88.5, "PBE0-D3(BJ)": 81.6, "r²SCAN-D4": 70.0, "LC-ωPBE-D3(BJ)": 93.5, "CCSD(T)": 99.5, "ωB97M-V in C-PCM": 89.1}, "energy_without_thermal_terms_by_ωB97M-V_kJ_per_mol": 29.5, "centre": "Si3", "centre's_charge": 1.07, "centre's_neighbours": [{"atoms": "Si3–H6", "group": "H₂, which leaves", "length_ang": 2.152, "bond_order": 0.13, "charge": -0.26}, {"atoms": "Si3–O2", "group": "O(Si)", "length_ang": 1.657, "bond_order": 0.72, "charge": -1.0, "hydrogen_bonds_accepted": 0, "angle_from_the_leaving_atom": 83}, {"atoms": "Si3–Si4", "group": "SiH₃", "length_ang": 2.344, "bond_order": 0.93, "charge": 0.34, "angle_from_the_leaving_atom": 73}, {"atoms": "Si3–Si5", "group": "SiH₃", "length_ang": 2.344, "bond_order": 0.93, "charge": 0.34, "angle_from_the_leaving_atom": 74}, {"atoms": "Si3–F7", "group": "F", "length_ang": 1.659, "bond_order": 0.55, "charge": -0.61, "hydrogen_bonds_accepted": 0, "angle_from_the_leaving_atom": 177}], "other_changing_bonds": [{"atoms": "H6–H23", "length_ang": 0.927, "bond_order": 0.58}, {"atoms": "O9–H23", "length_ang": 1.372, "bond_order": 0.3}]}, {"point": "the products' complex", "molecules": "Si₄H₁₀O₂F⁻ + H₂ + 2 H₂O", "free_energy_at_25_C_kJ_per_mol": {"ωB97M-V": -48.4, "PBE0-D3(BJ)": -28.3, "r²SCAN-D4": -47.8, "LC-ωPBE-D3(BJ)": -31.8, "CCSD(T)": -37.6, "ωB97M-V in C-PCM": -56.1}, "energy_without_thermal_terms_by_ωB97M-V_kJ_per_mol": -98.0, "centre": "Si3", "centre's_charge": 1.14, "centre's_neighbours": [{"atoms": "Si3–H6", "group": "H₂, which leaves", "length_ang": 4.228, "bond_order": 0, "charge": 0.0}, {"atoms": "Si3–O2", "group": "O(Si)", "length_ang": 1.764, "bond_order": 0.54, "charge": -1.05, "hydrogen_bonds_accepted": 0}, {"atoms": "Si3–Si4", "group": "SiH₃", "length_ang": 2.355, "bond_order": 0.9, "charge": 0.31}, {"atoms": "Si3–Si5", "group": "SiH₃", "length_ang": 2.358, "bond_order": 0.89, "charge": 0.28}, {"atoms": "Si3–F7", "group": "F", "length_ang": 1.889, "bond_order": 0.34, "charge": -0.65, "hydrogen_bonds_accepted": 1}, {"atoms": "Si3–O8", "group": "OH", "length_ang": 1.682, "bond_order": 0.71, "charge": -0.92, "hydrogen_bonds_accepted": 0}]}], "barrier": {"at_25_C_kJ_per_mol": {"ωB97M-V": 88.5, "PBE0-D3(BJ)": 81.6, "r²SCAN-D4": 70.0, "LC-ωPBE-D3(BJ)": 93.5, "CCSD(T)": 99.5, "ωB97M-V in C-PCM": 89.1}, "range_over_the_methods_kJ_per_mol": 29.5, "that_range_as_percent_of_ωB97M-V's_barrier": 33, "by_ωB97M-V_it_runs": "from the separate reactants to saddle 1", "its_parts_by_ωB97M-V_kJ_per_mol": {"energy_in_a_vacuum": -33.5, "the_continuum": 63.0, "zero_point_energy": -1.1, "thermal_enthalpy": -3.1, "minus_T_times_entropy": 63.2}, "the_same_rise_by_the_structures'_B3LYP-D4_kJ_per_mol": 103.7}, "rates": [{"celsius": 25, "barrier_by_ωB97M-V_kJ_per_mol": 88.5, "log10_of_the_rate_per_second_with_1_mol_per_L_of_etchant": {"ωB97M-V": -2.7, "PBE0-D3(BJ)": -1.5, "r²SCAN-D4": 0.5, "LC-ωPBE-D3(BJ)": -3.6, "CCSD(T)": -4.6, "ωB97M-V in C-PCM": -2.8}, "log10_of_the_dilute_rate_constant_from_the_separate_reactants_by_ωB97M-V_L_per_mol_s": -2.7}, {"celsius": 80, "barrier_by_ωB97M-V_kJ_per_mol": 99.5, "log10_of_the_rate_per_second_with_1_mol_per_L_of_etchant": {"ωB97M-V": -1.9, "PBE0-D3(BJ)": -0.8, "r²SCAN-D4": 0.9, "LC-ωPBE-D3(BJ)": -2.6, "CCSD(T)": -3.5, "ωB97M-V in C-PCM": -2.0}}], "net_reaction": {"about": "That bond's reaction with the neutral reagent, between separate molecules in the continuum with no explicit water, each at 1 mol/L but for water, which is pure. Against eight measured equilibria, ωB97M-V's net reactions are 28 kJ/mol (109%) too favourable for the four in which HF replaces a borate's OH, and 6 (47%) off on average for the rest. Against the NBS tables (Wagman et al., J. Phys. Chem. Ref. Data 11, Suppl. 2, 1982), ωB97M-V in SMD hydrates a lone HF 14 kJ/mol (43%) too weakly, and a water 4 kJ/mol (16%) too strongly, which by itself makes the side with HF too high.", "smiles": "F + [SiH3]O[SiH]([SiH3])[SiH3] >> F[Si]([SiH3])([SiH3])O[SiH3] + [H][H]", "free_energy_at_25_C_kJ_per_mol": {"ωB97M-V": -105.6, "PBE0-D3(BJ)": -94.9, "r²SCAN-D4": -110.8, "LC-ωPBE-D3(BJ)": -99.3, "CCSD(T)": -103.2, "ωB97M-V in C-PCM": -110.2}, "energy_without_thermal_terms_by_ωB97M-V_kJ_per_mol": -102.0}, "other_saddles_or_held_points": {"about": "These are the structures' own B3LYP-D4 energies, with no thermal terms, above the reactants' complex. None is on the paths above.", "list": [{"between": ["the reactants' complex", "an adduct"], "is_a_saddle": true, "energy_kJ_per_mol": 38.9, "changing_bonds_ang": ["Si–O 2.15", "F–H 1.17", "O–H 1.18"]}, {"between": ["an adduct", "a side reaction's product"], "is_a_saddle": true, "energy_kJ_per_mol": 86.7, "changing_bonds_ang": ["Si–H 2.06", "H–H 1.05", "F–H 1.04", "O–H 1.36", "O–H 1.19"]}, {"between": ["intermediate 1", "an intermediate with the bond broken and a new group on the centre"], "is_a_saddle": false, "energy_kJ_per_mol": 90.9, "changing_bonds_ang": ["Si–H 3.42"]}, {"between": ["the products' complex", "an adduct"], "is_a_saddle": true, "energy_kJ_per_mol": 102.3, "changing_bonds_ang": ["Si–H 2.31", "H–H 1.03", "F–H 1.02", "O–H 1.41", "O–H 1.03", "O–H 1.55", "O–H 1.23"]}]}, "starts_in_the_search": 9102, "series": ["Si–H, with SiH₃ or OSiH₃ on the centre, in which what changes is the number of OSiH₃ groups on the centre", "Si(OSiH₃)(SiH₃)₂–H with each etchant"], "structures_ang": {"the separate cluster": ["Si -1.988 0.115 1.607", "O -0.361 0.259 1.408", "Si 0.910 0.146 0.347", "Si 0.977 -1.999 -0.621", "Si 0.717 1.803 -1.314", "H -2.421 -1.257 1.243", "H -2.692 1.095 0.742", "H -2.300 0.384 3.029", "H 2.152 0.371 1.133", "H 2.162 -2.101 -1.514", "H 1.068 -3.056 0.421", "H -0.248 -2.240 -1.430", "H 0.690 3.165 -0.717", "H -0.537 1.604 -2.089", "H 1.871 1.711 -2.247"], "the reactants' complex": ["Si 3.694 1.564 -0.396", "O 2.725 0.247 -0.276", "Si 1.093 -0.157 -0.064", "Si 0.453 0.709 2.018", "Si -0.068 0.824 -1.851", "H 1.128 -1.636 -0.115", "F -1.313 -0.822 0.259", "O -1.626 -2.679 2.105", "O -1.917 -2.682 -1.509", "O -3.421 0.720 0.395", "H 2.898 2.812 -0.253", "H 4.725 1.523 0.670", "H 4.367 1.571 -1.719", "H 1.590 1.459 2.634", "H -0.673 1.670 1.888", "H 0.057 -0.348 2.985", "H -1.111 1.770 -1.373", "H -0.723 -0.180 -2.731", "H 0.870 1.610 -2.708", "H -1.501 -1.974 1.419", "H -2.038 -3.413 1.627", "H -1.740 -2.303 -2.383", "H -1.679 -1.959 -0.873", "H -3.180 1.524 -0.089", "H -2.609 0.150 0.342"], "held point 1": ["Si 3.165 2.598 -1.128", "O 2.355 1.181 -1.331", "Si 0.951 0.377 -0.920", "Si 1.122 -0.251 1.347", "Si -0.891 1.796 -1.286", "H 0.905 -0.817 -1.800", "F -2.013 -1.015 -0.873", "O -3.031 -0.629 1.420", "O -0.806 -3.202 -0.411", "O -1.817 -3.057 2.203", "H 2.979 3.456 -2.323", "H 2.661 3.314 0.071", "H 4.606 2.296 -0.957", "H 2.016 0.726 2.030", "H -0.195 -0.225 2.029", "H 1.714 -1.605 1.511", "H -1.644 1.477 -2.526", "H -0.345 3.178 -1.456", "H -1.817 1.843 -0.129", "H -2.626 -0.732 0.499", "H -2.534 0.094 1.829", "H 0.142 -3.072 -0.555", "H -1.241 -2.318 -0.639", "H -1.374 -3.209 1.338", "H -2.283 -2.203 2.057"], "intermediate 1": ["Si 3.015 2.646 -1.062", "O 2.244 1.263 -1.473", "Si 0.834 0.401 -1.039", "Si 1.147 -0.185 1.208", "Si -0.946 1.872 -1.415", "H 0.912 -0.735 -1.985", "F -1.121 -0.798 -0.487", "O -2.795 -0.554 1.474", "O -0.755 -3.357 -0.378", "O -2.375 -3.308 1.941", "H 3.019 3.590 -2.209", "H 2.339 3.301 0.091", "H 4.419 2.346 -0.686", "H 2.448 0.336 1.729", "H 0.081 0.385 2.075", "H 1.161 -1.659 1.410", "H -1.887 1.368 -2.451", "H -0.461 3.205 -1.888", "H -1.720 2.123 -0.170", "H -2.145 -0.585 0.717", "H -2.366 -0.001 2.144", "H 0.175 -3.494 -0.144", "H -0.855 -2.366 -0.457", "H -1.787 -3.446 1.166", "H -2.582 -2.349 1.891"], "saddle 1": ["Si 0.328 -2.655 1.037", "O 1.568 -1.980 0.180", "Si 1.839 -0.592 -0.683", "Si 0.657 -0.505 -2.706", "Si 1.844 1.336 0.652", "H -0.224 -0.202 -0.210", "F 3.424 -0.835 -1.110", "O -1.630 0.908 3.117", "O -2.203 0.705 0.527", "O -2.124 2.642 -1.296", "H -0.068 -1.781 2.165", "H 0.834 -3.945 1.566", "H -0.842 -2.907 0.163", "H 0.028 0.835 -2.846", "H -0.411 -1.539 -2.728", "H 1.528 -0.728 -3.896", "H 0.996 2.380 0.020", "H 1.296 1.024 1.998", "H 3.210 1.903 0.839", "H -1.863 0.818 2.145", "H -0.685 0.702 3.157", "H -2.858 0.015 0.338", "H -1.029 0.145 0.092", "H -2.185 1.905 -0.618", "H -1.429 2.351 -1.904"], "the products' complex": ["Si -2.364 -2.243 0.575", "O -1.214 -1.873 -0.519", "Si -0.146 -0.487 -0.740", "Si -0.149 -0.618 -3.091", "Si 1.588 -1.502 0.495", "H 0.525 0.704 3.261", "F 1.040 0.949 -1.060", "O -1.202 0.564 0.041", "O 2.105 2.593 0.701", "O -0.587 3.205 0.834", "H -3.642 -1.522 0.322", "H -1.947 -1.942 1.972", "H -2.648 -3.702 0.490", "H 1.217 -0.914 -3.621", "H -1.049 -1.657 -3.676", "H -0.552 0.679 -3.713", "H 2.630 -0.582 1.040", "H 1.079 -2.300 1.651", "H 2.321 -2.478 -0.371", "H -0.907 1.486 0.198", "H 2.390 2.088 1.477", "H 0.395 3.119 0.866", "H -0.754 3.883 0.162", "H 1.800 1.910 0.052", "H 0.072 0.640 2.654"]}, "run_times": ["search by a learned potential (OrbMol-v2) plus a model of solvation (25 atoms): 813 s on 32 vCPUs (Intel Xeon).", "convergence of saddles, with the descents to their ends, by B3LYP-D4 in C-PCM water, in PySCF, 6 runs (25 atoms): 577 to 1,393 s each on 8 vCPUs (AMD EPYC, Intel Xeon).", "relaxation of the lowest candidates by B3LYP-D4 in C-PCM water, in PySCF, 4 runs (25 atoms): 42 to 452 s each on 8 vCPUs (AMD EPYC, Intel Xeon).", "vibrations by B3LYP-D4 in C-PCM water, in PySCF, 7 runs (15 to 25 atoms): 118 to 762 s each on 16 vCPUs (AMD EPYC, Intel Xeon).", "search by a learned potential (OrbMol-v2) plus a model of solvation, 3 runs (10 to 15 atoms): 147 to 170 s each on 16 vCPUs (AMD EPYC, Intel Xeon).", "relaxation of the lowest candidates by B3LYP-D4 in C-PCM water, in PySCF, 5 runs (2 to 15 atoms): 12 to 197 s each on 4 vCPUs (AMD EPYC, Intel Xeon).", "vibrations by B3LYP-D4 in C-PCM water, in PySCF, 3 runs (2 to 10 atoms): 4 to 75 s each on 4 vCPUs (AMD EPYC, Intel Xeon).", "search by a learned potential (OrbMol-v2) plus a model of solvation, 2 runs (2 atoms): 11 to 13 s each on 4 vCPUs (AMD EPYC).", "def2-TZVPD single points in PySCF, in four functionals in SMD water, and in ωB97M-V also in C-PCM and a vacuum, 10 runs (2 to 25 atoms): 5 to 793 s each on 4 vCPUs (AMD EPYC, Intel Xeon)."]}